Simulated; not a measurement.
{"film": "amorphous In–Ga–Zn oxide (In:Ga:Zn = 3:2:1)", "defect": "an oxygen vacancy", "method": "Plane-wave PAW DFT in VASP 6.6.1, with the potentials In_d, Ga_d_GW, Zn, O and H, at 450 eV, in a periodic amorphous cell of about 72 metal atoms, made self-consistent at the one k-point (¼, ¼, ¼). Each run begins with a rough one in PBEsol, which in a charged cell gives a BRMIX warning, as it starts from neutral atoms. Every run is a single point at a structure that r²SCAN relaxed in our DFT code, in a cell that a learned potential had quenched. A defect's structure is a minimum from a search about one site. It needn't be the lowest there, nor its charge the stable one. The cell has one defect for about 100 O, and a uniform background cancels any charge. Its O are matched to the perfect film's by the least movement, which also names any vacant site, and a distance from the defect is from the nearest of that site and its H. r²SCAN and LAK are meta-GGAs, and HSE06 is a screened hybrid. A shift is a core electron's binding energy, as XPS sees it, less its element's mean in the perfect cell. An initial-state shift has no hole, and is that of the depth of r²SCAN's 1s level, for the metals too. A shift with the hole comes from the cost in total energy of taking an electron from one atom's O 1s, In 3d, Ga 2p or Zn 2p shell and out of the cell, while the valence electrons relax, without spin, and the atoms and the other core electrons are held. That cost less the 1s level's depth is set against its mean over eight O, or two atoms of that metal, drawn at random from the perfect cell, and the difference is added to the initial-state shift. A defect's cell is aligned with the perfect one on the levels of the half of the atoms that lie furthest from the defect. The atoms described are any hydroxyl's O, the nearest metal to any H on metal and, where electrons are trapped, the nearby metal or pair of metals whose spheres gain most s electrons in r²SCAN. Beside an H, those must also match the metals that hold the electrons in our DFT code. If that leaves no O or no metal, the most changed one is added, which is that within 4 Å whose 1s level the defect moves most, up or down. In, Ga and Zn count as bonded to O within 2.65, 2.35 and 2.5 Å, and to H within 2.45, 2.2 and 2.25, and H to O within 1.3.", "film's_making": "The film is modelled by 8 cubic, periodic and stoichiometric cells of 174 atoms, with no surface and no hydrogen of their own. A learned potential cooled each from a melt, at 10 K/ps from 1,900 to 700 K, at no pressure. r²SCAN relaxed the cells to zero pressure, though a cube keeps a shear stress of about 1 GPa, and aged them: it put a vacancy (neutral, and +2) or a proton at each O, or a hydride beside each metal atom, relaxed, undid that and relaxed again, and kept any form that was over 0.04 eV lower with no O–O or metal–metal bond. A wider search can still find lower ones. A sputtered or ALD film isn't made so, and its structure may differ.", "known_errors": "An initial-state shift can have the wrong sign beside a defect: in our first 450 or so defects, r²SCAN's hole added 0.4 to 1.0 eV at a hydroxyl, and took 0.3 to 1.0 eV from a metal with trapped electrons, 0.2 ± 0.1 from a hydride's metal and 0.1 ± 0.2 from an O beside a vacancy. Beside a charged defect that was alone, with no free carriers, the shifts would be roughly 0.2 eV higher for each positive charge and lower for each negative one, which can be 100% of them, and that isn't added. The few drawn atoms leave the zero of the shifts with a hole unsure by about 0.04 eV, or 8% of a shift of 0.5 eV. In five defects' cells, a cutoff of 600 eV or four k-points moved r²SCAN's shifts by at most 0.01 eV, or 2% of their mean size. Between gases, such shifts were within about 5% of those of PySCF with all electrons, though each metal had only two or three gases. No larger cell was tried, and no second code has repeated a film.", "lab_check": "Against hydroxyls' measured O 1s shifts in eight crystalline hydroxides and oxyhydroxides, r²SCAN's were 14% (0.16 eV) off on average, mostly too small, which passes our bar of 25%. LAK's and HSE06's were 12% off. In amorphous InGaZnO₄, ZnGa₂O₄ and ZnAl₂O₄, seven separations of O 1s from a metal's line, less the same in that metal's own oxide, were 92% (0.23 eV) off in r²SCAN, which misses that bar, though the sources themselves scatter by 0.1 to 0.3 eV. The shifts of metal–metal bonds in GaSe and InSe had the right sign and were 33% too small, but are too few for a test. No shift at a vacancy or a hydride was checked.", "series": "XPS shifts: oxygen vacancies in amorphous In–Ga–Zn oxide (In:Ga:Zn = 3:2:1)", "cell": {"name": "cell 3, site 141", "atoms_with_no_defect": "In36 Ga24 Zn12 O102", "side_Å": 12.99, "film's_density_g/cm³": 6.15}, "charge": "+2", "metals_about_the_vacant_site_in_the_perfect_film": "In4", "atoms_within_4_Å_of_the_defect_or_described_below,_by_their_numbers_in_this_cell,_xyz_in_Å": "the vacant site: 0.00 0.00 0.00; In 33: 0.60 -2.03 -1.01; In 23: -1.19 0.56 -2.05; O 159: 0.84 -0.16 -2.38; In 6: -1.98 0.54 1.58; O 88: -2.52 0.59 -0.49; O 95: 2.37 -1.17 -0.23; In 2: 2.53 0.86 0.34; O 165: 1.37 2.23 -0.78; O 77: -1.42 -1.69 -1.76; O 90: -0.90 2.34 1.44; O 156: -0.17 -2.88 0.77; O 79: 1.66 1.36 2.13; O 119: -0.83 -0.25 3.08; Ga 56: 0.34 3.22 0.36; In 32: -0.02 -2.19 2.81; O 93: 1.94 -1.37 2.78; O 131: -0.57 2.41 -2.72; In 16: 1.47 1.95 -2.98", "about_this_form": ["This form is a minimum in r²SCAN, but not in HSE06. Relaxing it in HSE06 in our DFT code led to another structure, with a move of 1.0 Å and a formation energy about 0.3 eV lower. All values here, HSE06's included, are at r²SCAN's structure.", "A wider search in r²SCAN has since found a lower form at this site and charge."], "atoms": [{"line": "O 1s of atom 159", "is": "the most changed O within 4 Å", "neighbours_(and_how_many_O_each_metal_has)": "In at 2.18 Å (5 O), In at 2.26 Å (6 O), In at 2.28 Å (6 O), In at 2.32 Å (5 O)", "from_the_defect_Å": 2.53, "in_the_perfect_film": "In at 2.15 Å (6 O), In at 2.19 Å (6 O), In at 2.24 Å (6 O), In at 2.56 Å (6 O)", "moved_from_there_Å": 0.25, "initial-state_shift_in_r²SCAN_eV": 0.17, "of_which_the_change_from_the_perfect_film_eV": 0.41, "shift_with_the_hole_eV": {"r²SCAN": -0.25, "LAK": -0.24, "HSE06": -0.22}}, {"line": "In 3d of atom 23", "is": "the most changed metal within 4 Å", "neighbours": "O at 2.05, 2.06, 2.15, 2.18 and 2.28 Å; nearest metal Ga at 2.86 Å", "from_the_defect_Å": 2.43, "in_the_perfect_film": "O at 2.10, 2.12, 2.20, 2.21, 2.24 and 2.29 Å; nearest metal Ga at 2.92 Å", "moved_from_there_Å": 0.24, "initial-state_shift_in_r²SCAN_eV": 0.58, "of_which_the_change_from_the_perfect_film_eV": 0.41, "shift_with_the_hole_eV": {"r²SCAN": 0.53, "LAK": 0.52, "HSE06": 0.59}}], "other_atoms_within_4_Å": {"columns": "the atom (and its neighbours), its distance from the defect in Å, its initial-state shift in r²SCAN, and the change in that from the perfect film, in eV", "rows": ["In 33 (5 O, was 6 O) 2.34 0.25 0.32", "In 6 (5 O) 2.59 0.07 0.12", "O 88 (In2Ga) 2.63 0.68 0.33", "O 95 (In3, was In3Ga) 2.65 0.28 0.17", "In 2 (5 O) 2.69 0.22 0.36", "O 165 (In2Ga) 2.73 0.34 0.26", "O 77 (In3Ga) 2.82 0.53 0.25", "O 90 (InGa2) 2.89 -0.01 -0.10", "O 156 (In3) 2.99 -0.12 0.20", "O 79 (In2Ga) 3.02 -0.01 0.24", "O 119 (In2Ga) 3.20 0.12 0.00", "Ga 56 (4 O) 3.26 0.36 0.02", "In 32 (5 O) 3.56 -0.36 0.04", "O 93 (In3Ga) 3.65 -0.52 0.17", "O 131 (In3) 3.67 0.16 0.22", "In 16 (6 O) 3.85 0.55 0.24"]}, "initial-state_shifts_in_r²SCAN_of_the_cell's_101_O": {"mean_change_from_the_perfect_film_of_the_11_within_4_Å_eV": 0.2, "greatest_eV": {"here": 0.99, "at_the_same_sites_in_the_perfect_film": 0.74}, "number_over_+0.8_eV": {"here": 2, "at_the_same_sites_in_the_perfect_film": 0}}, "rough_addition_to_the_shifts_beside_the_defect_if_it_were_alone,_with_no_background_or_free_carriers,_as_a_point_charge_in_the_film's_calculated_static_permittivity_eV": 0.37, "mean_seconds_for_one_hole_on_16_vCPUs,_with_the_last_two_starting_from_r²SCAN's_orbitals": {"the start in PBEsol": 300, "r²SCAN": 378, "LAK": 554, "HSE06": 2990}, "run_times": ["r²SCAN ground state, with core levels and field gradients, in VASP, 2 runs (173 to 174 atoms): 541 to 928 s each on 16 vCPUs (AMD EPYC, Intel Xeon).", "single points with a core hole in r²SCAN, then LAK, then HSE06, in VASP, 2 runs (173 atoms): 3,271 to 5,177 s each on 16 vCPUs (AMD EPYC, Intel Xeon).", "LAK ground state, with core levels and field gradients, in VASP (173 atoms): 467 s on 16 vCPUs (AMD EPYC).", "HSE06 ground state, with core levels and field gradients, in VASP (173 atoms): 4,751 s on 16 vCPUs (AMD EPYC)."]}